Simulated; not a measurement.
{"material": "amorphous Al₅₀Si₅₀ oxynitride with 19% N", "family": "silicate glasses and oxynitrides", "design": {"base": "Si", "second": "Al", "second_percent": 50, "third": null, "third_percent": 0, "fourth": null, "fourth_percent": 0, "nitrogen": 19}, "nominal_atomic_percent": {"Al": 19.24, "N": 11.69, "O": 49.82, "Si": 19.24}, "method": "The learned potential PET-MAD-S 1.6 cooled 6 melts of about 103 atoms (starting temperature 3900 to 4300 K) at 85 to 94 K/ps, with its pressure corrected to DFT's, to 45% of their starting temperature, and then to 300 K in a few ps. r²SCAN+rVV10 then relaxed each glass's atoms and volume at 0 K. Springs kept the hot anions from pairing. So fast a quench leaves more disorder than a real glass has, and the composition may really crystallise or unmix. VASP then calculated the cells in r²SCAN+rVV10 at one k-point, without spin. A learned potential proposes how the ions follow a strain or a field, and directions in which it slides are pinned. That can leave one cell's modulus a fifth too high. The moduli are Voigt's averages, an upper bound. Neighbours are counted within 1.32 times the cation's usual distance to its three nearest anions, and their means are over the cations. The mean bond length averages each kind of bond's median. The formation energy is from the elements' crystals and molecules, with no correction. The electrons' responses are plain r²SCAN's. The spectrum is of independent electrons on a finer mesh, with the empty bands raised by HSE06's shift. Tauc's line is fitted where α is 30,000 to 200,000 per cm, and no gap is given where it ends well below the cells' lowest transitions. The index is at 633 nm, from ε∞ in a finite field, with that spectrum's dispersion.", "check_against_measurements": {"summary": "Against measurements on dense films and bulk glasses of oxides and oxynitrides, this method's mean error, and its root-mean-square error in a change, were: density 1% low and 5% (45 cases); Young's modulus 18% low and 21% (29 cases); index 1% high and 3% (34 cases); dielectric constant κ 3% low and 37% (76 cases); Tauc gap 13% low and 23% (31 cases, and 1 with no value). Over amorphous materials of all sorts, they were 1% high and 2% for 50 bond lengths, and 1% high and 13% for 53 coordination numbers. No formation energy or thermal conductivity was compared.", "properties": {"density": {"bar": "met", "least_change_taken_as_resolved": "12%"}, "Young's modulus": {"bar": "missed, with an error in a change of 21% (23% among films), against a bar of 11% and 64% for predicting no change", "least_change_taken_as_resolved": "26%"}, "refractive index": {"bar": "missed, with an error in a change of 4.1% among films, against a bar of 3.5% and 19% for predicting no change", "least_change_taken_as_resolved": "7%"}, "dielectric constant κ": {"bar": "missed, with an error in a change of 37% (45% among films), against a bar of 15% and 90% for predicting no change", "least_change_taken_as_resolved": "45%"}, "Tauc gap": {"bar": "missed, with an error in a change of 23%, against a bar of 9% and 39% for predicting no change", "least_change_taken_as_resolved": "26%"}, "mean bond length": {"bar": "missed, with an error in a change of 2.7% among films, against a bar of 2% and 22% for predicting no change", "least_change_taken_as_resolved": "4%"}, "mean coordination number": {"bar": "missed, with an error in a change of 13% (15% among films), against a bar of 10% and 69% for predicting no change", "least_change_taken_as_resolved": "17%"}}}, "density_g_per_cm3": {"mean": 2.847, "standard_error": 0.033, "cells": 6}, "youngs_modulus_gpa": {"mean": 128.627, "standard_error": 6.024, "cells": 6}, "refractive_index": {"mean": 1.684, "standard_error": 0.008, "cells": 4}, "static_dielectric_constant": {"mean": 7.038, "standard_error": 0.121, "cells": 4}, "tauc_gap_ev": {"mean": 5.606, "standard_error": 0.14, "cells": 4}, "mean_coordination": {"mean": 4.219, "standard_error": 0.031, "cells": 6}, "mean_bond_length_angstrom": {"mean": 1.747, "standard_error": 0.002, "cells": 6}, "formation_energy_ev_per_atom": {"mean": -2.649, "standard_error": 0.01, "cells": 6}, "neighbours": {"Al": {"N": {"number": 0.856, "median_distance_angstrom": 1.861}, "O": {"number": 3.559, "median_distance_angstrom": 1.821}}, "N": {"Al": {"number": 1.403, "median_distance_angstrom": 1.861}, "Si": {"number": 1.833, "median_distance_angstrom": 1.715}}, "O": {"Al": {"number": 1.368, "median_distance_angstrom": 1.821}, "Si": {"number": 1.13, "median_distance_angstrom": 1.637}}, "Si": {"N": {"number": 1.109, "median_distance_angstrom": 1.715}, "O": {"number": 2.916, "median_distance_angstrom": 1.637}}}, "spectrum": {"note": "Near and below the gap it includes the defect states that so fast a quench leaves.", "photon_energy_ev": [4.6, 5.1, 5.6, 6.1, 6.6, 7.1, 7.6, 8.1, 8.6], "epsilon_2": [0.001, 0.014, 0.034, 0.09, 0.195, 0.369, 0.619, 0.917, 1.243]}, "notes_on_the_results": {"remarks": ["HSE06's highest filled and lowest empty levels at Γ, which may be a defect's, lie 4.25, 4.59, 4.28, 4.34 eV apart in the cells. It puts the six levels on each side of the gap 0.99 eV further apart, on average, than r²SCAN does.", "Tauc's line is fitted to the cells' mean r²SCAN spectrum of independent electrons, raised by that much, where α is 30,000 to 200,000 cm⁻¹. α first reaches 10,000 cm⁻¹ at 5.75 eV and 100,000 cm⁻¹ at 7.45 eV.", "The cells' own indices are 1.689, 1.703, 1.665, 1.680, and those cells' mean density is 2.861 g/cm³."]}, "run_times": ["melt and quench on the learned potential PET-MAD-S 1.6, 6 runs (99 to 104 atoms): 3,065 to 6,765 s each on 4 vCPUs (AMD EPYC, Intel Xeon).", "r²SCAN+rVV10 relaxation in VASP, 6 runs (99 to 104 atoms): 177 to 472 s each on 16 vCPUs (AMD EPYC, Intel Xeon).", "r²SCAN response to a field in VASP, 4 runs (101 to 104 atoms): 472 to 758 s each on 16 vCPUs (AMD EPYC, Intel Xeon).", "r²SCAN+rVV10 force constants in VASP, 4 runs (101 to 104 atoms): 546 to 703 s each on 16 vCPUs (AMD EPYC, Intel Xeon).", "r²SCAN+rVV10 elastic constants in VASP, 6 runs (99 to 104 atoms): 473 to 816 s each on 16 vCPUs (Intel Xeon).", "HSE06 levels in VASP, 4 runs (101 to 104 atoms): 78 to 156 s each on 16 vCPUs (AMD EPYC, Intel Xeon).", "r²SCAN optical spectrum in VASP, 4 runs (101 to 104 atoms): 333 to 473 s each on 16 vCPUs (Intel Xeon)."]}